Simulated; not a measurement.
{"formula": "Y2RhCu", "space_group": "P2_1/m", "property": "Bader charges", "method": {"name": "r²SCAN, with Bader's analysis of the density", "program": "our DFT code", "known_error": "In our tests on over 100 crystals, our DFT code's and VASP's mean charges of an element differed by 0.01 e in the median, and by about 0.3 e at most, in perchlorates, where our DFT code's match a calculation with all the electrons."}, "notes": ["A Bader charge is not an oxidation state: in a salt it's usually smaller, and in an alloy it also counts how the atoms share the space.", "Our own script averages the atoms' charges, and gives any maximum of the density on a bond between two like atoms of a non-metal or metalloid to those atoms.", "Electrons between the atoms, as in an electride, count as an atom's unless the density has a maximum there."], "caution": "The crystal's structure or ground state is in some doubt; see the notes after the results.", "structure": {"cell": {"a": 5.585, "b": 4.275, "c": 7.643, "beta": 110.32}, "sites": [["Y", "2e", 0.2184, 0.25, 0.4347], ["Y", "2e", 0.2256, 0.25, 0.9276], ["Rh", "2e", 0.6529, 0.25, 0.2855], ["Cu", "2e", 0.6505, 0.25, 0.7886]], "relaxed_in": "r²SCAN", "starting_structure": "a calculated one from the Open Quantum Materials Database"}, "values": {"mean_charges_e": {"Y": 1.57, "Rh": -1.99, "Cu": -1.15}, "mean_basin_volumes_Å3": {"Y": 16.7, "Rh": 29.4, "Cu": 22.9}}, "ground_state": {"method": "r²SCAN", "program": "our DFT code", "energy_above_hull_meV_per_atom": 0, "magnetic_order": "none"}, "notes_on_the_results": {"notes": ["The remaining notes are on the crystal's structure and ground state.", "Learned potentials relaxed some other structures of this formula and put them higher, and DFT didn't calculate them, so one may still be lower."]}, "run_times": {"this_property": ["Our DFT code, r²SCAN single point with Bader charges (8 atoms, 560 k-points): 17 s on 16 vCPUs (AMD EPYC)."]}}